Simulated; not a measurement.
{"formula": "ZrNiRuAl", "space_group": "F-43m", "property": "Bader charges", "method": {"name": "r²SCAN, with Bader's analysis of the density", "program": "our DFT code", "known_error": "In our tests on over 100 crystals, our DFT code's and VASP's mean charges of an element differed by 0.01 e in the median, and by about 0.3 e at most, in perchlorates, where our DFT code's match a calculation with all the electrons."}, "notes": ["A Bader charge is not an oxidation state: in a salt it's usually smaller, and in an alloy it also counts how the atoms share the space.", "Our own script averages the atoms' charges, and gives any maximum of the density on a bond between two like atoms of a non-metal or metalloid to those atoms.", "Electrons between the atoms, as in an electride, count as an atom's unless the density has a maximum there."], "caution": "The crystal's structure or ground state is in some doubt; see the notes after the results.", "structure": {"cell": {"a": 6.193}, "sites": [["Zr", "4a", 0, 0, 0], ["Ni", "4c", 0.25, 0.25, 0.25], ["Ru", "4d", 0.75, 0.75, 0.75], ["Al", "4b", 0.5, 0.5, 0.5]], "relaxed_in": "r²SCAN", "starting_structure": "a calculated one from the Alexandria database"}, "values": {"mean_charges_e": {"Zr": 1.56, "Ni": -0.92, "Ru": -2.07, "Al": 1.43}, "mean_basin_volumes_Å3": {"Zr": 12.4, "Ni": 15.7, "Ru": 23.0, "Al": 8.2}}, "ground_state": {"method": "r²SCAN", "program": "our DFT code", "energy_above_hull_meV_per_atom": 71, "magnetic_order": "ferromagnetic"}, "notes_on_the_results": {"notes": ["The remaining notes are on the crystal's structure and ground state.", "DFT often gives a metal weak moments that the real one lacks, so this one's may not be real."]}, "run_times": {"this_property": ["Our DFT code, r²SCAN single point with Bader charges (4 atoms, 16×16×16 k-mesh, spin-polarised): 39 s on 4 vCPUs (AMD EPYC)."]}}